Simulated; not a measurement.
{"material": "amorphous Si₇₂Ca₂₈ oxynitride with 67% N", "family": "silicate glasses and oxynitrides", "design": {"base": "Si", "second": "Ca", "second_percent": 28, "third": null, "third_percent": 0, "fourth": null, "fourth_percent": 0, "nitrogen": 67}, "nominal_atomic_percent": {"Ca": 12.24, "N": 37.72, "O": 18.58, "Si": 31.46}, "method": "One cell of this glass, which learned potentials quenched from the melt and DFT then relaxed. One cell's values scatter about the glass's. Springs kept the hot anions from pairing. So fast a quench leaves more disorder than a real glass has, and the composition may really crystallise or unmix. VASP then calculated the cells in r²SCAN+rVV10 at one k-point, without spin. A cell counts as relaxed if no force is over 0.15 eV/Å. A learned potential proposes how the ions follow a strain or a field, and directions in which it slides are pinned. That can leave one cell's modulus a fifth too high. The moduli are Voigt's averages, an upper bound. Neighbours are counted within 1.32 times the cation's usual distance to its three nearest anions, and their means are over the cations. The mean bond length averages each kind of bond's median. The formation energy is from the elements' crystals and molecules, whose runs had their own cutoff and k-meshes, with no correction. The electrons' responses are plain r²SCAN's. The spectrum is of independent electrons on a finer mesh, with the empty bands raised by HSE06's shift. Tauc's line is fitted where α is 30,000 to 200,000 per cm, and no gap is given where it ends well below the cells' lowest transitions. The index is at 633 nm, from ε∞ in a finite field, with that spectrum's dispersion.", "check_against_measurements": {"summary": "Against measurements on dense films and bulk glasses of oxides and oxynitrides, this method's mean error, and its root-mean-square error in a change, were: density 1% low and 5% (45 cases); Young's modulus 18% low and 21% (29 cases); index 1% high and 3% (34 cases); dielectric constant κ 3% low and 37% (76 cases); Tauc gap 13% low and 23% (31 cases, and 1 with no value). Over amorphous materials of all sorts, they were 1% high and 2% for 50 bond lengths, and 1% high and 13% for 53 coordination numbers. No formation energy or thermal conductivity was compared.", "properties": {"density": {"bar": "met", "least_change_taken_as_resolved": "12%"}, "Young's modulus": {"bar": "missed, with an error in a change of 21% (23% among films), against a bar of 11% and 64% for predicting no change", "least_change_taken_as_resolved": "26%"}, "refractive index": {"bar": "missed, with an error in a change of 4.1% among films, against a bar of 3.5% and 19% for predicting no change", "least_change_taken_as_resolved": "7%"}, "dielectric constant κ": {"bar": "missed, with an error in a change of 37% (45% among films), against a bar of 15% and 90% for predicting no change", "least_change_taken_as_resolved": "45%"}, "Tauc gap": {"bar": "missed, with an error in a change of 23%, against a bar of 9% and 39% for predicting no change", "least_change_taken_as_resolved": "26%"}, "mean bond length": {"bar": "missed, with an error in a change of 2.7% among films, against a bar of 2% and 22% for predicting no change", "least_change_taken_as_resolved": "4%"}, "mean coordination number": {"bar": "missed, with an error in a change of 13% (15% among films), against a bar of 10% and 69% for predicting no change", "least_change_taken_as_resolved": "17%"}}}, "atoms_in_the_cell": {"Ca": 12, "N": 38, "O": 19, "Si": 32}, "density_g_per_cm3": 3.006, "youngs_modulus_gpa": 142.333, "mean_coordination": 4.705, "mean_bond_length_angstrom": 2.021, "formation_energy_ev_per_atom": -1.838, "bulk_modulus_gpa": 109.022, "shear_modulus_gpa": 55.494, "failures": [], "structure_from_the_learned_potential": {"cubic_cell_side_angstrom": 10.701, "positions_angstrom": {"Ca": [[6.953, 1.33, 7.741], [5.199, 2.233, 4.824], [2.064, 8.245, 4.922], [4.363, 9.562, 7.237], [9.548, 7.27, 0.223], [3.869, 4.526, 0.113], [9.493, 2.499, 5.077], [5.861, 7.618, 0.614], [7.274, 5.173, 2.782], [2.39, 8.946, 10.552], [8.953, 7.053, 7.254], [2.644, 1.92, 8.075]], "N": [[5.221, 4.0, 2.085], [7.303, 9.863, 1.464], [0.294, 1.402, 9.409], [0.2, 8.326, 6.54], [7.744, 4.957, 7.951], [5.675, 4.915, 6.16], [0.802, 1.801, 6.694], [10.549, 10.632, 5.174], [4.911, 6.465, 8.105], [1.268, 3.02, 2.597], [2.593, 8.042, 8.207], [8.789, 5.458, 5.489], [3.052, 3.971, 7.145], [8.172, 0.408, 3.906], [5.012, 7.92, 5.693], [6.845, 8.738, 3.876], [2.134, 1.561, 4.358], [10.527, 4.138, 9.241], [0.042, 9.515, 0.087], [0.015, 7.012, 9.09], [4.792, 1.854, 0.276], [9.506, 4.197, 3.287], [1.369, 8.087, 1.952], [5.459, 0.958, 2.814], [3.607, 3.93, 4.194], [9.553, 8.942, 2.851], [6.168, 10.435, 9.395], [2.164, 2.886, 10.547], [8.623, 0.607, 10.326], [9.771, 10.531, 7.973], [5.185, 6.478, 3.222], [2.829, 0.673, 1.781], [7.345, 2.071, 1.615], [10.03, 2.827, 0.827], [3.28, 0.317, 9.664], [0.955, 4.257, 5.093], [0.966, 5.855, 7.177], [0.283, 0.229, 2.549]], "O": [[3.123, 6.204, 5.747], [4.662, 9.809, 0.877], [8.424, 9.24, 6.027], [0.455, 6.446, 3.833], [7.395, 3.039, 5.699], [2.758, 5.686, 2.319], [4.94, 2.166, 7.054], [2.497, 10.29, 6.117], [5.295, 3.976, 8.776], [7.965, 8.528, 9.936], [7.98, 3.182, 9.895], [6.474, 5.754, 10.324], [6.231, 0.038, 5.907], [4.172, 9.209, 3.385], [3.874, 7.153, 10.502], [2.348, 5.531, 9.405], [0.336, 5.41, 1.424], [7.825, 7.144, 1.837], [9.106, 2.535, 7.665]], "Si": [[0.219, 9.333, 1.759], [8.879, 3.844, 8.704], [7.918, 8.591, 2.524], [3.438, 6.805, 8.99], [4.705, 6.406, 6.342], [4.245, 10.48, 2.336], [4.68, 3.772, 7.223], [6.183, 5.37, 8.826], [7.294, 9.937, 5.029], [0.508, 2.846, 10.259], [1.575, 1.324, 2.742], [7.14, 0.568, 2.47], [1.286, 6.455, 2.35], [10.215, 5.192, 4.497], [7.446, 4.606, 6.17], [5.279, 7.964, 4.031], [5.606, 2.427, 1.661], [10.394, 1.446, 7.83], [2.059, 3.33, 4.119], [9.97, 9.675, 6.501], [0.769, 5.505, 8.828], [4.185, 5.067, 3.081], [1.019, 7.546, 7.76], [10.591, 3.872, 2.058], [9.789, 10.437, 3.662], [8.513, 2.155, 0.373], [2.071, 4.973, 6.257], [10.107, 10.653, 9.759], [4.865, 0.224, 10.269], [3.048, 1.514, 0.23], [1.418, 0.68, 5.615], [7.498, 9.992, 10.399]]}}, "structure_relaxed_by_dft": {"cubic_cell_side_angstrom": 10.697, "positions_angstrom": {"Ca": [[6.96, 1.326, 7.741], [5.208, 2.236, 4.83], [2.116, 8.242, 4.976], [4.376, 9.588, 7.26], [9.527, 7.241, 0.22], [3.853, 4.528, 0.124], [9.508, 2.51, 5.085], [5.859, 7.621, 0.607], [7.269, 5.177, 2.79], [2.387, 8.943, 10.546], [8.96, 7.052, 7.254], [2.651, 1.884, 8.049]], "N": [[5.217, 4.002, 2.091], [7.29, 9.852, 1.462], [0.303, 1.403, 9.397], [0.203, 8.327, 6.551], [7.737, 4.954, 7.942], [5.666, 4.908, 6.157], [0.799, 1.821, 6.681], [10.546, 10.632, 5.174], [4.926, 6.472, 8.104], [1.263, 3.016, 2.588], [2.605, 8.045, 8.201], [8.788, 5.468, 5.485], [3.045, 3.953, 7.157], [8.158, 0.394, 3.908], [4.968, 7.93, 5.693], [6.832, 8.729, 3.88], [2.131, 1.553, 4.345], [10.521, 4.14, 9.238], [0.047, 9.512, 0.076], [0.029, 7.014, 9.097], [4.789, 1.856, 0.274], [9.5, 4.204, 3.283], [1.365, 8.081, 1.93], [5.445, 0.954, 2.806], [3.6, 3.926, 4.197], [9.542, 8.937, 2.845], [6.162, 10.415, 9.381], [2.166, 2.886, 10.547], [8.614, 0.611, 10.318], [9.758, 10.542, 7.958], [5.178, 6.475, 3.227], [2.817, 0.662, 1.773], [7.339, 2.067, 1.616], [10.022, 2.821, 0.823], [3.286, 0.313, 9.653], [0.949, 4.25, 5.09], [0.965, 5.852, 7.176], [0.275, 0.228, 2.545]], "O": [[3.119, 6.185, 5.757], [4.658, 9.801, 0.875], [8.427, 9.226, 6.016], [0.459, 6.45, 3.835], [7.399, 3.041, 5.693], [2.756, 5.678, 2.319], [4.951, 2.161, 7.064], [2.502, 10.31, 6.146], [5.296, 3.985, 8.781], [7.985, 8.529, 9.921], [7.972, 3.18, 9.885], [6.51, 5.769, 10.322], [6.228, 0.033, 5.914], [4.153, 9.205, 3.389], [3.878, 7.15, 10.504], [2.361, 5.529, 9.398], [0.34, 5.406, 1.418], [7.808, 7.136, 1.834], [9.104, 2.545, 7.654]], "Si": [[0.21, 9.326, 1.751], [8.874, 3.851, 8.701], [7.906, 8.584, 2.526], [3.452, 6.81, 8.985], [4.701, 6.404, 6.339], [4.229, 10.474, 2.334], [4.676, 3.77, 7.23], [6.191, 5.379, 8.827], [7.291, 9.926, 5.027], [0.512, 2.845, 10.253], [1.564, 1.321, 2.731], [7.129, 0.561, 2.47], [1.286, 6.457, 2.349], [10.212, 5.195, 4.492], [7.443, 4.612, 6.162], [5.263, 7.965, 4.033], [5.603, 2.428, 1.663], [10.395, 1.455, 7.821], [2.055, 3.325, 4.109], [9.968, 9.674, 6.498], [0.773, 5.503, 8.832], [4.181, 5.066, 3.089], [1.027, 7.547, 7.765], [10.581, 3.869, 2.052], [9.781, 10.427, 3.663], [8.506, 2.152, 0.371], [2.064, 4.953, 6.26], [10.099, 10.655, 9.748], [4.869, 0.223, 10.261], [3.048, 1.511, 0.224], [1.416, 0.689, 5.609], [7.496, 9.985, 10.39]]}}, "run_times": ["melt and quench on the learned potential PET-MAD-S 1.6 (with VASP's single points, to correct its pressure), 6 runs (96 to 101 atoms): 5,130 to 8,223 s each on 4 vCPUs (AMD EPYC).", "r²SCAN+rVV10 relaxation in VASP, 6 runs (96 to 101 atoms): 300 to 851 s each on 16 vCPUs (AMD EPYC, Intel Xeon).", "r²SCAN response to a field in VASP, 4 runs (100 to 101 atoms): 817 to 1,579 s each on 16 vCPUs (AMD EPYC, Intel Xeon).", "r²SCAN+rVV10 force constants in VASP, 4 runs (100 to 101 atoms): 551 to 749 s each on 16 vCPUs (AMD EPYC, Intel Xeon).", "r²SCAN+rVV10 elastic constants in VASP, 6 runs (96 to 101 atoms): 514 to 1,214 s each on 16 vCPUs (AMD EPYC, Intel Xeon).", "HSE06 levels in VASP, 4 runs (100 to 101 atoms): 89 to 172 s each on 16 vCPUs (AMD EPYC, Intel Xeon).", "r²SCAN optical spectrum in VASP, 4 runs (100 to 101 atoms): 449 to 759 s each on 16 vCPUs (AMD EPYC, Intel Xeon)."]}